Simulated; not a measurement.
{"formula": "Ga2Al2Sn", "space_group": "I4/mmm", "property": "Mössbauer parameters", "of": {"nucleus": "119Sn"}, "method": {"name": "r²SCAN", "program": "dft", "known_error": "In our tests its isomer shifts missed 27 measured ones by 0.12 mm/s on average, and its splittings were typically a quarter off, and too large for tin(II)."}, "notes": ["The parameters are for atoms at rest. Velocities are for the γ ray of 23.87 keV. The splitting has the sign of eQVzz, for the excited level's tabulated quadrupole moment Q of −132 mb (Stone, IAEA, INDC(NDS)-0833, 2021).", "The isomer shift is against CaSnO₃ or SnO₂, from the density at the nucleus by a straight line that is fitted to the measured shifts of 27 sites. How well it ranks similar crystals hasn't been tested.", "Spin–orbit coupling is left out, which can move the gradients at and beside Sn. In our tests it moved some heavy elements' by next to nothing, and Bi's in Bi₂Se₃ by over half.", "The remaining notes are on the crystal's structure and ground state.", "r²SCAN puts grey tin, the reference for Sn, about 0.1 eV per atom too far below white tin, the metal (against the real difference in Mehl et al., arXiv:2010.07168). So a metal's formation energy can be about 0.1 eV too high for each Sn atom, as our fit to measured intermetallics also finds, with a wide scatter. That changes its energy above the hull only where elemental Sn is a competing phase."], "values": {"sites": {"Sn": {"isomer_shift_mm_per_s": 3.2, "quadrupole_splitting_mm_per_s": 0.69, "Vzz_1e21_V_per_m2": -8.3, "asymmetry": 0, "Vzz_axis": "along c"}}}, "structure": {"cell": {"a": 4.245, "c": 11.026}, "sites": [["Ga", "4e", 0, 0, 0.3893], ["Al", "4d", 0, 0.5, 0.25], ["Sn", "2a", 0, 0, 0]], "relaxed_in": "r²SCAN", "starting_structure": "a calculated one from the Alexandria database"}, "ground_state": {"method": "r²SCAN", "program": "dft", "energy_above_hull_meV_per_atom": 131, "magnetic_order": "none"}, "notes_on_the_results": {"notes": ["By Löwdin's projections, Sn's valence shell holds 1.67 s and 1.87 p electrons, of which the p orbital along the axis of Vzz holds 0.70 electrons, and the two across it 0.58 each on average. These counts move charge from anions to cations, so they compare only between sites with like neighbours, and to about 0.03 electron. In our tests an imbalance of under 0.2 electron followed the gradient poorly. In a few test crystals an s electron was worth about +3.6 mm/s of shift, and a p electron −0.4."]}, "run_times": {"this_property": ["r²SCAN single point with electric field gradients, 2 runs (5 atoms): 28 s (1,944 k-points) and 48 s (4,000 k-points) on 4 vCPUs (Intel Xeon).", "r²SCAN single point (5 atoms, 864 k-points): 15 s on 4 vCPUs (Intel Xeon).", "Together these used 6.1 vCPU-minutes."]}}